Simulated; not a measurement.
{"formula": "Cu", "space_group": "P6/mmm", "property": "Bader charges", "method": {"name": "r²SCAN, with Bader's analysis of the density", "program": "our DFT code", "known_error": "In our tests on over 100 crystals, our DFT code's and VASP's mean charges of an element differed by 0.01 e in the median, and by about 0.3 e at most, in perchlorates, where our DFT code's match a calculation with all the electrons."}, "notes": ["A Bader charge is not an oxidation state: in a salt it's usually smaller, and in an alloy it also counts how the atoms share the space.", "Our own script averages the atoms' charges, and gives any maximum of the density on a bond between two like atoms of a non-metal or metalloid to those atoms.", "Electrons between the atoms, as in an electride, count as an atom's unless the density has a maximum there."], "values": {"mean_charges_e": {"Cu": 0.0}, "mean_basin_volumes_Å3": {"Cu": 11.6}}, "structure": {"cell": {"a": 4.066, "c": 2.439}, "sites": [["Cu", "1a", 0, 0, 0], ["Cu", "2d", "1/3", "2/3", 0.5]], "relaxed_in": "r²SCAN", "starting_structure": "a calculated one from the Open Quantum Materials Database"}, "ground_state": {"method": "r²SCAN", "program": "our DFT code", "energy_above_hull_meV_per_atom": 83, "magnetic_order": "none"}, "notes_on_the_results": {"notes": ["The remaining notes are on the crystal's structure and ground state.", "The crystal lies 83 meV per atom above another structure of this formula, a measured one (COD 9013014) in space group Fm-3m."]}, "run_times": {"this_property": ["Our DFT code, r²SCAN single point with Bader charges (3 atoms, 6,912 k-points): 16 s on 4 vCPUs (Intel Xeon)."]}}